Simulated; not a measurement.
{"step": "TiCpCl3* → Ti(cyclo[CCHCHCHCH])Cl3* + H*", "covered_by": "CH3*, 10 in the cell, or 7.3 a nm²", "abbreviations": {"Cp": "cyclopentadienyl, C5H5"}, "face": "γ-TiAl(110)", "about": "Part of a network of reactions for the thermal atomic layer deposition of TiAl on itself. The slab was cut from the crystal at rev-vdW-DF2's lattice (a = 2.808, c = 4.064 Å), and is 8.4 Å thick, with its lowest 57% of atoms held and Al outermost. Its indices are those of the usual four-atom cell, whose a is √2 times that one. In rev-vdW-DF2 it had the lowest surface energy, by only 1 to 3%, of 8 endings of 5 low-index faces that aren't polar, each in its smallest cell, at chemical potentials midway between those of the film's equilibria with its two neighbouring solids. In rev-vdW-DF2's tests of this slab with Cl, CO and an adatom, a finer k-mesh than the energies' moved an energy of adsorption by up to 0.02 eV (1.3%), a wider cell (where the site was the same) by 0.02 eV (1.4%), and more held layers by 0.09 eV (6.0%), where the percentages are of those energies' mean size. The film is taken to be this form of the crystal, though it may grow in another, or be amorphous. The clean slab has no moment in rev-vdW-DF2, but r²SCAN+rVV10 has a magnetic state that is 5 meV an atom lower, which isn't used.", "method": "Plane-wave PAW DFT in our DFT code. rev-vdW-DF2 made the structures and vibrations, from starts that learned potentials proposed, and r²SCAN+rVV10, optB88-vdW and RPBE are single points on those structures. optB88-vdW is close kin to rev-vdW-DF2, so their agreement shows little. RPBE has no dispersion, so it binds large fragments too weakly, to the slab and to each other. A star marks what is adsorbed. Energies are electronic, with no zero-point energy unless they say so. PET-MAD ran with D3 dispersion. The slab is Al48Ti36, with its lowest 48 atoms held, in a cell of 1.37 nm² by 27.5 Å, with a dipole correction. Its k-mesh is 2×2 shifted for structures and 3×3 for energies, which are extrapolated from a Gaussian smearing of 0.2 eV. Each energy had a search for lower electronic states. rev-vdW-DF2's also tested for a magnet, and the other methods have spin only where it found one. In a bond or a structure the slab's atoms are marked (s) and the layer's (l), and z is from the slab's highest atom under the layer alone. Atoms count as bonded within 1.22 times the sum of their covalent radii plus 0.1 Å, and hollows of different stacking aren't told apart. Wavenumbers are with the slab held still, so by the reduced mass the stretch of a bond to one of its atoms is too low, by up to about half where that atom is much the lighter. The layer is held still too, so the stretch of a heavy atom's bond to one of its light atoms can be several times too low. The layer's copies are spectators, and whatever the equation names is added to them. Every structure has that same count, which stay whole on the slab but are arranged anew, and its energy is taken against the layer alone, as its own search arranged it, which needn't be the lowest way. What is added can squeeze the spectators into the rest of a small cell, which can cost more than on a wide face at this coverage. Only a metal atom that is added, bare or in a complex, may bond to spectators, and not if one of its ligands is their like. Any other bond to one counts as another species, and so as another step. Whether such a layer would form, or last at a process's temperature, isn't tested here. Each reactant and product is at its lowest found, in a cell of its own with the whole layer. But TiCpCl3* was sought by landing the free molecule, so a lower form may lie behind a barrier. A path may pass through such a form, and the values still count from the given one.", "the_layer_alone_in_rev-vdW-DF2": {"copies_by_their_bonds": {"C to 1 Al": 8, "C to 1 Al and 2 Ti; H to 1 Ti (×2)": 2}, "it_rebuilds_the_face": "It moves atoms of the slab by up to about 1.2 Å."}, "search": "The learned potential PET-MAD began 18 scans and 40 guesses with the bonds half made, tried tops in 112 further arrangements of the spectators, and refined the lowest. DFT tried 2 of its lowest paths, and a lower one may exist. Moves between sites, of the spectators too, are taken to be faster than the step.", "known_errors": ["Against 15 barriers of small molecules on Ru, Rh, Ir and NiAl, derived from measurements (three are those of functionals that match molecular beams, one of them RPBE), the mean absolute error was 0.41 eV (46% of the mean size) in rev-vdW-DF2, 0.50 (55%) in r²SCAN+rVV10, 0.35 (39%) in optB88-vdW and 0.16 (18%) in RPBE. On average rev-vdW-DF2 put the 7 from the gas 0.56 eV (77%) too low, the 5 splittings on the surface 0.29 eV (31%) too low and the 3 recombinations 0.28 eV (22%) too high. In rev-vdW-DF2, 29 differences between them of over 0.2 eV (0.87 on average) were 58% off, and 86% had the right sign. So rev-vdW-DF2 missed our pass mark (0.2 eV and 25%, with differences under 50% off and 85% right in sign). RPBE met it. Trends between faces are barely tested. No measured case had a halogen, a precursor or a large ligand, or was on Mo or a silicide.", "In all 26 whole reactions that were checked against tabulated enthalpies (of metal halides, carbonyls and RuO₄), all four methods put the way from the gaseous precursor to the film too far uphill, by a mean 1.6 to 1.9 eV a molecule (47% to 57% of the mean size). Their spread doesn't show this error, and how it's shared among the steps is unknown.", "That check is of clean faces. Among spectators only two values were checked, water's binding among O on Ru and CO's barrier to burning among O on Rh (with 0.44 of a layer, against the measured 0.5), and the mean absolute error was 0.18 eV (20% of the mean size) in rev-vdW-DF2, 0.33 (37%) in r²SCAN+rVV10, 0.18 (21%) in optB88-vdW and 0.27 (30%) in RPBE. These are too few for a pass.", "A lower arrangement may exist. A fragment that is no step's reactant has seldom had such a start.", "Of 161 random states and tops on covered faces, a search twice as long from another seed found one lower by over 0.1 eV for 29 (18%), by 1.12 eV at most, and only a higher one for 25. It found one for 1 of the 2 that had none.", "In 14 random cases with no spin in the narrower cells, VASP's r²SCAN+rVV10 gave the saddles' heights over their two ends within 0.008 eV of this program's on average (1.0% of their mean size), and 0.04 eV at worst."], "outcome": "The top is a saddle that was converged on DFT's forces, with a negative curvature along its mode. DFT relaxations from its two sides gave the structures before and after it. Those could stop at 0.05 eV/Å, so either may be a shelf and no true minimum.", "top_above_the_reactants_eV": {"covered": {"r²SCAN+rVV10": 2.58, "optB88-vdW": 2.84, "RPBE": 3.37}, "clean": {"optB88-vdW": 1.19, "RPBE": 1.73}}, "top_above_the_free_molecule_eV": {"covered": {"r²SCAN+rVV10": 1.63, "optB88-vdW": 1.68, "RPBE": 3.92, "signs": "agree"}, "clean": {"r²SCAN+rVV10": 0.13, "optB88-vdW": 0.11, "RPBE": 1.52}}, "rise_of_the_top_from_the_clean_face_eV": {"r²SCAN+rVV10": 1.5, "optB88-vdW": 1.57, "RPBE": 2.41, "signs": "agree"}, "rates": {"about": "By transition-state theory, at kT/h over the highest in free energy of the top and the two sides, with no tunnelling, diffusion or count of equivalent paths. Where two fragments meet, a constant is per site, and is to be multiplied by both coverages. The adsorbate's atoms vibrate harmonically on a rigid slab, with imaginary modes and those under 50 cm⁻¹ raised to that, which understates the entropy of what is loosely bound. They leave out the layer's own vibrations and the entropy of its arrangements. The products apart have no energy here, so no rise to them is counted.", "°C": [200, 300, 400], "forward": {"rev-vdW-DF2_zero_point_change_to_the_top_eV": -0.18, "rev-vdW-DF2_prefactor_over_the_top_at_300_°C_per_s": "7.8e+11", "log10_rate_constant_per_s": {"rev-vdW-DF2": [-14.2, -9.6, -6.4], "r²SCAN+rVV10": [-13.7, -9.2, -6.0], "optB88-vdW": [-16.4, -11.5, -8.0], "RPBE": [-22.1, -16.2, -12.0], "range": [8.4, 7.0, 6.0], "range_without_RPBE": [2.7, 2.3, 2.0]}}, "from_the_gas": {"about": "Of an ideal gas that is trapped at every collision, and then either leaves or takes this step, on 15 sites a nm². It assumes a free way to where the path begins, which may be a ready hole in the layer, so the real chance may be orders of magnitude lower.", "collisions_per_site_and_s_at_10_Pa": [5500.0, 5000.0, 4600.0], "log10_chance_per_collision_if_the_way_in_is_free": {"rev-vdW-DF2": [-22.0, -19.0, -16.8], "r²SCAN+rVV10": [-21.4, -18.5, -16.4], "optB88-vdW": [-21.9, -18.9, -16.7], "RPBE": [-45.8, -38.6, -33.5], "range": [24.4, 20.1, 17.1], "range_without_RPBE": [0.6, 0.5, 0.4]}}}, "in_rev-vdW-DF2": {"apart": {"TiCpCl3*": "Cl to 1 Al (×2)"}, "along_the_path": {"before": {"eV_against_the_top_on_the_structures_mesh": -1.26, "parting_C10–H11_Å": 1.09, "bonded": "Cl to 1 Al"}, "top": {"eV_against_the_top_on_the_structures_mesh": 0.0, "parting_C10–H11_Å": 1.41, "bonded": "C to 1 Al; H to 1 Al; Cl to 1 Al"}, "after": {"eV_against_the_top_on_the_structures_mesh": -0.97, "parting_C10–H11_Å": 2.47, "bonded": "C to 1 Al; H to 2 Al and 1 Ti; Cl to 1 Al"}}, "at_the_top": {"bonds_to_the_slab_Å": {"C10–Al(s)": [2.16], "H11–Al(s)": [1.9], "Cl12–Al(s)": [2.45]}, "own_bonds_Å": {"Ti1–C2": 2.33, "Ti1–C4": 2.39, "C2–C4": 1.41, "Ti1–C6": 2.34, "C4–C6": 1.41, "Ti1–C8": 2.24, "C6–C8": 1.42, "Ti1–C10": 2.29, "C2–C10": 1.45, "C8–C10": 1.46, "Ti1–Cl12": 2.33, "Ti1–Cl13": 2.24, "Ti1–Cl14": 2.27}, "bader_charge_e": -1.29, "bader_charges_e": {"Ti1": 1.78, "C2": -0.15, "C4": -0.1, "C6": -0.12, "C8": -0.18, "C10": -0.62, "Cl12": -0.72, "Cl13": -0.56, "Cl14": -0.6}, "work_function_eV": {"the_layer_alone": 4.63, "with_it": 4.6}, "wavenumbers_cm-1": "1102i 35 49 53 64 87 101 123 141 161 177 197 214 284 305 337 372 393 440 574 608 742 788 811 822 832 866 907 976 1046 1059 1089 1113 1161 1274 1351 1401 1413 3125 3133 3141 3150", "to_the_nearest_spectators_Å": ["H9–H(l) 1.79", "H3–C(l) 2.55", "Cl14–H(l) 2.66"]}}, "notes": ["In RPBE the reactant lies above the free molecule at this structure, so barriers and rates from that state mean little there."], "doubts": ["Some of these results are doubtful; see the notes after them."], "notes_on_the_results": {"doubts": ["TiCpCl3*, with the layer, moves an atom of the slab by about 1.45 Å, so it doesn't simply lie on the face as that was cut.", "TiCpCl3* has a moment, but r²SCAN+rVV10 would make the whole slab a magnet. So that method ran without spin, and its energy includes rev-vdW-DF2's change with spin, of -0.08 eV.", "TiCpCl3* has a moment in RPBE that differs from rev-vdW-DF2's by over 2 μB, so that energy may include the slab's own magnetism.", "TiCpCl3* on the clean face has a moment, but r²SCAN+rVV10 would make the whole slab a magnet. So that method ran without spin, and its energy includes rev-vdW-DF2's change with spin, of -0.10 eV.", "TiCpCl3* on the clean face has a moment in RPBE that differs from rev-vdW-DF2's by over 2 μB, so that energy may include the slab's own magnetism.", "The top, with the layer, moves an atom of the slab by about 0.89 Å, so it doesn't simply lie on the face as that was cut.", "The clean face's top has a moment, but r²SCAN+rVV10 would make the whole slab a magnet. So that method ran without spin, and its energy includes rev-vdW-DF2's change with spin, of -0.02 eV.", "The clean face's top has a moment in RPBE that differs from rev-vdW-DF2's by over 2 μB, so that energy may include the slab's own magnetism."]}, "run_times": ["a search for a fragment's layers with the learned potential PET-MAD (172 atoms): 9,040 s on 16 vCPUs (AMD EPYC).", "anneals by molecular dynamics, and relaxations with a learned potential, and not DFT (124 atoms): 92 s on one shared H100.", "relaxations with a learned potential, and not DFT (124 atoms): 2 s on one shared H100.", "rev-vdW-DF2 relaxation of a slab in our DFT code, 5 runs (124 atoms): 232 to 428 s each on 16 vCPUs (AMD EPYC, Intel Xeon).", "rev-vdW-DF2 single point on a slab in our DFT code, with a search for lower electronic states, 3 runs (124 atoms): 22 to 582 s each on 16 vCPUs (AMD EPYC).", "a search for a fragment's poses with the learned potential PET-MAD (98 atoms): 738 s on 16 vCPUs (AMD EPYC).", "a search for a step's saddles with the learned potential PET-MAD, 2 runs (98 to 138 atoms): 2,053 to 2,572 s each on 16 vCPUs (Intel Xeon).", "a search for a fragment's poses among spectators with the learned potential PET-MAD (138 atoms): 1,228 s on 16 vCPUs (AMD EPYC).", "rev-vdW-DF2 search for a saddle and its ends in our DFT code, with the learned potential PET-MAD choosing the steps (138 atoms): 9,906 s on 16 vCPUs (Intel Xeon).", "r²SCAN+rVV10 single point on a slab in our DFT code, with a search for lower electronic states, 2 runs (124 to 138 atoms): 243 to 508 s each on 16 vCPUs (AMD EPYC, Intel Xeon).", "optB88-vdW single point on a slab in our DFT code, with a search for lower electronic states, 2 runs (124 to 138 atoms): 55 to 150 s each on 16 vCPUs (AMD EPYC, Intel Xeon).", "RPBE single point on a slab in our DFT code, with a search for lower electronic states, 2 runs (124 to 138 atoms): 40 to 53 s each on 16 vCPUs (AMD EPYC).", "rev-vdW-DF2 single point on a slab in our DFT code, with a search for lower electronic states (138 atoms): 370 s on 32 vCPUs (Intel Xeon).", "rev-vdW-DF2 force constants of an adsorbate by finite differences in our DFT code, 3 runs (138 atoms): 1,137 to 1,301 s each on 16 vCPUs (Intel Xeon)."]}